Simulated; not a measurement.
{"formula": "GeSb3Te6", "space_group": "P2_1/m", "property": "plasma frequency and Fermi velocity", "method": {"name": "r²SCAN+rVV10", "program": "The DFT code and BoltzTraP2 26.3.1", "known_error": "In our tests on 28 metals, its plasma frequencies missed the measured ones by 13% in the median and were mostly too high, most of all in the magnets Fe and FeSn, at 1.7 and 2.6 times the measured."}, "notes": ["BoltzTraP2 interpolated the bands from 1744 irreducible k-points. The sums over the Fermi surface are at 300 K, without spin–orbit coupling. The plasma frequency is Drude's, unscreened. All electrons are taken to have one mean free path λ, which isn't calculated. Correlations that make electrons heavier are left out."], "values": {"plasma_frequency_eV": 1.61, "rms_fermi_velocity_1e5_m_per_s": 3.08, "resistivity_times_mean_free_path_1e-16_ohm_m2": 63.9, "lowest_plasma_frequency_eV": 1.0, "highest_plasma_frequency_eV": 2.31, "resistivity_times_mean_free_path_along_best_axis_1e-16_ohm_m2": 32.6, "resistivity_times_mean_free_path_along_worst_axis_1e-16_ohm_m2": 143}, "structure": {"cell": {"a": 12.851, "b": 4.112, "c": 13.24, "beta": 110.5}, "sites": [["Ge", "2e", 0.187, 0.25, 0.4662], ["Sb", "2e", 0.3519, 0.25, 0.9396], ["Sb", "2e", 0.5866, 0.25, 0.6403], ["Sb", "2e", 0.9431, 0.25, 0.1901], ["Te", "2e", 0.1305, 0.25, 0.9787], ["Te", "2e", 0.233, 0.25, 0.2806], ["Te", "2e", 0.5617, 0.25, 0.8828], ["Te", "2e", 0.6067, 0.25, 0.4313], ["Te", "2e", 0.7446, 0.25, 0.2392], ["Te", "2e", 0.9716, 0.25, 0.6059]], "relaxed_in": "r²SCAN+rVV10", "starting_structure": "a calculated one from the Alexandria database"}, "ground_state": {"method": "r²SCAN+rVV10", "program": "dft", "energy_above_hull_meV_per_atom": 65, "magnetic_order": "none"}, "notes_on_the_results": {"notes": ["The plasma frequency is 2.31 eV along b, 1.21 at 3° from the normal to the bc plane and 1.00 at 3° from c, with a root mean square of 1.61. On their own k-mesh, these sums have 0.34 states per eV and atom at the Fermi level.", "The resistivity times λ is 32.6 × 10⁻¹⁶ Ω m² along b, 107 normal to the bc plane and 143 along c, with a harmonic mean of 63.9."]}, "run_times": {"this_property": ["r²SCAN+rVV10 single point with band energies, 10 runs (20 atoms, 72 k-points): from 26 s (bands at 39 k-points) to 7.4 min (bands at 666 k-points) on 16 vCPUs, summing to 24 min.", "BoltzTraP2, band interpolation and Boltzmann transport, 5 runs (20 atoms, 7 bands): from 2 s (39 irreducible k-points) to 14 s (1,744 irreducible k-points) on 4 vCPUs (AMD EPYC), summing to 25 s.", "Together these used 6.5 vCPU-hours."]}}